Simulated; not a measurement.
{"formula": "Ag5SnSe5", "space_group": "C2/m", "property": "relaxed structure and formation energy", "method": {"name": "r²SCAN", "program": "dft", "known_error": "On compounds other than oxides and halides in our tests, it missed measured formation enthalpies by 0.06 eV per atom and volumes by 1.6% on average. Its competing phases and elements may have used any of our builds. Put on one zero, their energies agreed within 0.13 meV per atom in nine of ten, but about one magnetic run in fifty ended in another state."}, "notes": ["A learned potential took the relaxation's first steps, and DFT finished it. No distortion of lower symmetry was looked for, except any that an order of spins or orbitals brings, so the crystal may be unstable against one.", "The values with spin–orbit coupling rest on a further run, with no atom moved. All the others leave it out.", "The hull is built from a list of measured and predicted phases of these elements, in the same method. Most of those were relaxed by a learned potential and then loosely by DFT, which in a few left the potential's cell as it was.", "In our tests the cohesive energies of 22 transition metals missed by 0.4 eV per atom on average, and a compound carries its elements' errors in proportion.", "The states at the Fermi level are averaged over about 0.1 eV.", "A label such as Ag1 counts that element's sites, in the structure's order.", "The formation energy is relative to fcc Ag, grey Sn and trigonal Se.", "Our list of phases has no other structure of this formula, so none was compared."], "values": {"formation_energy_eV_per_atom": -0.151, "energy_above_hull_meV_per_atom": 74, "cohesive_energy_eV_per_atom": 2.9, "band_gap_eV": 0.0, "states_at_fermi_level_per_eV_per_atom": 0.4, "unenhanced_sommerfeld_coefficient_mJ_per_K2_per_mol_of_atoms": 0.95, "density_g_per_cm3": 7.02, "volume_Å3_per_atom": 22.65, "magnetic_order": "none", "formation_energy_with_spin_orbit_eV_per_atom": -0.147, "band_gap_with_spin_orbit_eV": 0.0, "states_at_fermi_level_with_spin_orbit_per_eV_per_atom": 0.4, "dimensions_of_bonding": 3, "is_polar": false, "nearest_neighbours_Å": {"Ag–Se": 2.59, "Sn–Se": 2.72}, "neighbours": {"Ag1": "4 Se (2 at 2.59 and 2 at 2.74 Å) [AgSe₄ square]", "Ag2 and Ag3": "5 Se at 2.72 to 3.01 Å [AgSe₅ square pyramid]", "Sn": "6 Se (2 at 2.72, 2 at 2.73 and 2 at 2.79 Å) [SnSe₆ octahedron]", "Se1": "2 Sn at 2.73 Å and 4 Ag (2 at 2.76 and 2 at 2.77 Å)", "Se2": "5 Ag at 2.59 to 3.01 Å and 1 Sn at 2.72 Å", "Se3": "5 Ag at 2.72 to 2.78 Å and 1 Sn at 2.79 Å"}, "shortest_distances_of_other_pairs_Å": {"Ag–Ag": 3.68, "Ag–Sn": 3.86}, "lowest_mixture_of_other_formulas": [{"formula": "Ag8SnSe6", "space_group": "Pmn2_1", "share_of_atoms": 0.795, "formation_energy_eV_per_atom": -0.212, "structure_is_from": "the Materials Project"}, {"formula": "SnSe2", "space_group": "P-3m1", "share_of_atoms": 0.114, "formation_energy_eV_per_atom": -0.426, "structure_is_from": "the Materials Project"}, {"formula": "AgSe2", "space_group": "Pnnm", "share_of_atoms": 0.091, "formation_energy_eV_per_atom": -0.088, "structure_is_by_analogy": true}], "energy_above_that_mixture_meV_per_atom": 74}, "structure": {"cell": {"a": 12.401, "b": 5.455, "c": 7.723, "beta": 107.48}, "sites": [["Ag", "2a", 0, 0, 0], ["Ag", "4i", 0.3348, 0, 0.6743], ["Ag", "4i", 0.3462, 0, 0.1565], ["Sn", "2c", 0, 0, 0.5], ["Se", "2d", 0, 0.5, 0.5], ["Se", "4i", 0.1544, 0, 0.3126], ["Se", "4i", 0.1675, 0, 0.8359]], "relaxed_in": "r²SCAN", "before_relaxation": {"source": "a calculated one from the Alexandria database", "space_group": "C2/m", "cell": {"a": 12.53, "b": 5.514, "c": 7.775, "beta": 107.52}, "sites": [["Ag", "2a", 0, 0, 0], ["Ag", "4i", 0.3337, 0, 0.6722], ["Ag", "4i", 0.3441, 0, 0.1607], ["Sn", "2c", 0, 0, 0.5], ["Se", "2d", 0, 0.5, 0.5], ["Se", "4i", 0.1547, 0, 0.3116], ["Se", "4i", 0.1687, 0, 0.8388]]}}, "notes_on_the_results": {"notes": ["Through its 4 Se, Ag1 shares edges with 2 Ag and 2 Sn, and corners with 12 Ag (Ag–Se–Ag 86 to 180°). Through its 5 Se, Ag2 shares edges with 5 Ag and 3 Sn, and corners with 9 Ag (Ag–Se–Ag 84 to 180°). Through its 5 Se, Ag3 shares edges with 6 Ag and 2 Sn, and corners with 7 Ag (Ag–Se–Ag 84 to 180°) and 2 Sn. Through its 6 Se, Sn shares edges with 12 Ag, and corners with 4 Ag and 2 Sn (Sn–Se–Sn 180°).", "No lower state came from starting with parallel spins."]}, "run_times": {"relaxation_and_ground_state": ["The learned potential PET-MAD, first guess at the structure, which DFT may not use (11 atoms): 14 s on 4 vCPUs (AMD EPYC).", "r²SCAN single point, 2 runs (11 atoms): 18 s (36 k-points, spin-polarised) and 19 s (162 k-points, light settings) on 4 vCPUs (Intel Xeon).", "r²SCAN single point, 3 runs (11 atoms): from 11 s (162 k-points, spin-polarised, light settings) to 15 s (392 k-points) on 16 vCPUs (AMD EPYC), summing to 41 s.", "r²SCAN relaxation (11 atoms, 192 k-points, 8 steps): 19 s on 16 vCPUs (AMD EPYC).", "r²SCAN single point with band energies (11 atoms, 200 k-points, bands at 282 k-points): 25 s on 16 vCPUs (AMD EPYC).", "r²SCAN single point with density of states (11 atoms, 72 k-points, 576-point k-mesh for the density of states): 10 s on 16 vCPUs (AMD EPYC).", "r²SCAN+SOC single point with density of states (11 atoms, 72 k-points, 576-point k-mesh for the density of states): 48 s on 16 vCPUs (AMD EPYC).", "Together these used 42 vCPU-minutes."]}}